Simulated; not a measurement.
{"formula": "Bi2CuO4", "space_group": "P4/ncc", "property": "a calculation that gave no result", "of": {"calculation": "the electrons' response", "settings": {"functional": "hse06"}}, "method": {"name": "the electrons' response in HSE06, for the crystal as relaxed in r²SCAN", "program": "dft"}, "notes": ["The remaining notes are on the crystal's structure and ground state.", "r²SCAN can choose the wrong magnetic order, or give one to a crystal that really has none."], "caution": "The crystal's structure or ground state is in some doubt; see the notes after the results.", "structure": {"origin_choice": 2, "cell": {"a": 8.497, "c": 5.849}, "sites": [["Bi", "8f", 0.0815, 0.9185, 0.25], ["Cu", "4c", 0.25, 0.25, 0.0772], ["O", "16g", 0.0488, 0.1439, 0.0895]], "relaxed_in": "r²SCAN", "starting_structure": "a measured one from the Crystallography Open Database"}, "ground_state": {"method": "r²SCAN", "program": "dft", "energy_above_hull_meV_per_atom": 0, "magnetic_order": "antiferromagnetic"}, "notes_on_the_results": {"notes": ["It was stopped before it finished.", "The remaining notes are on the crystal's structure and ground state.", "Without a U, the gap in r²SCAN of a compound with moments on an open d shell can be several times too narrow."]}, "run_times": {"this_calculation": ["HSE06 single point (28 atoms, 24 k-points, spin-polarised): 15 min on 16 vCPUs (Intel Xeon).", "HSE06 DFPT permittivity and Born charges with their ground state, unfinished (28 atoms, 24 k-points, spin-polarised): 5.0 h on 16 vCPUs (Intel Xeon).", "Together these used 84 vCPU-hours."]}}